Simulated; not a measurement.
{"formula": "RbHSeO4", "space_group": "P2_12_12_1", "property": "refractive index and optical absorption", "method": {"name": "r²SCAN by independent particles, moved to HSE06's gap, without excitons, local fields, phonons or spin–orbit coupling", "program": "dft", "known_error": "In our tests on 54 crystals with direct gaps over 1.2 eV, it missed the refractive index measured below the gap by 3% on average, while Abbe numbers were about a quarter too high, and absorption near the edge was often only half the measured."}, "notes": ["The onsets share the error of HSE06's gap. In our tests on 19 crystals other than halides to which it gave over 6 eV, HSE06 missed the measured gap, mostly an edge of absorption, by 0.65 eV on average, and was usually too narrow.", "The remaining notes are on the crystal's structure and ground state.", "The gap in r²SCAN is typically 20 to 30% too narrow, by our tests."], "structure": {"cell": {"a": 4.596, "b": 7.524, "c": 12.95}, "sites": [["Rb", "4a", 0.1817, 0.0493, 0.3777], ["H", "4a", 0.2176, 0.828, 0.6133], ["Se", "4a", 0.2307, 0.4613, 0.8746], ["O", "4a", 0.0166, 0.6727, 0.3299], ["O", "4a", 0.0292, 0.8202, 0.5722], ["O", "4a", 0.078, 0.5751, 0.7832], ["O", "4a", 0.1575, 0.4188, 0.4709]], "relaxed_in": "r²SCAN", "starting_structure": "a calculated one from the Materials Project"}, "values": {"refractive_index_at_long_wavelengths": 1.59, "electronic_permittivity": 2.52, "refractive_index_at_589_nm": 1.6, "refractive_index_at_589_nm_by_polarisation": {"along a": 1.6, "along b": 1.59, "along c": 1.61}, "birefringence_at_long_wavelengths": 0.02, "birefringence_at_589_nm": 0.021, "abbe_number": 58, "onset_of_direct_absorption_at_1_per_μm_eV": 6.5, "onset_above_band_gap_eV": 0.5, "onset_of_direct_absorption_at_10_per_μm_eV": 7.1, "direct_absorption_at_589_nm_per_μm": 0, "efficiency_of_an_ideal_solar_cell_0.5_μm_thick_by_direct_absorption_percent": 0.0}, "ground_state": {"method": "r²SCAN", "program": "dft", "energy_above_hull_meV_per_atom": 0, "magnetic_order": "none"}, "notes_on_the_results": {"notes": ["Every transition is moved up by 1.30 eV, which makes the least direct gap 6.02 eV, as in HSE06. That is also its band gap, to within 0.02 eV.", "The transition across r²SCAN's least direct gap, at Γ, is weak: its Kane energy 2|p|²/m is 0.02 eV, as a mean over polarisations (0.00 along a, 0.05 along b and 0.00 along c). That is summed over the 3 transitions within about 0.03 eV of the lowest. The first transition at that point whose mean Kane energy is 1 eV or more lies 0.91 eV higher.", "Direct absorption that is under 1 per μm, but can still matter in a thick piece, begins at the least direct gap of 6.02 eV.", "Some polarisation reaches 1 per μm at 6.45 eV, and at 6.71 eV all of them do, a spread of 0.26 eV. By axis, it is first reached at 6.45 eV along a, 6.60 eV along b and 6.71 eV along c.", "Up to 13 eV, the mean ε₂, smoothed by 0.1 eV, has peaks of 2.3 at 8.4 eV, 3.8 at 9.6 eV, 2.8 at 10.7 eV and 2.6 at 11.8 eV."]}, "run_times": {"this_property": ["HSE06 single point with band energies (28 atoms, 18 k-points, bands at 7 k-points): 37 s on 16 vCPUs (AMD EPYC).", "r²SCAN single point with independent-particle optics (28 atoms, 40 k-points, 20-point k-mesh for the optics, 192 bands, k·p interpolation between the k-points): 1.7 min on 4 vCPUs (AMD EPYC).", "r²SCAN single point with independent-particle optics (28 atoms, 40 k-points, 1 k-point for the optics, 57 empty bands): 61 s on 4 vCPUs (Intel Xeon).", "Together these used 21 vCPU-minutes."]}}